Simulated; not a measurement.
{"formula": "ScPd3In2", "space_group": "P4/mmm", "property": "relaxed structure and formation energy", "method": {"name": "r²SCAN", "program": "dft", "known_error": "On alloys and other crystals with few anions or none in our tests, it missed measured formation enthalpies by 0.05 eV per atom and volumes by 1.5% on average. Its competing phases and elements may have used any of our builds. Put on one zero, their energies agreed within 0.13 meV per atom in nine of ten, but about one magnetic run in fifty ended in another state."}, "notes": ["A learned potential took the relaxation's first steps, and DFT finished it. No distortion of lower symmetry was looked for, except any that an order of spins or orbitals brings, so the crystal may be unstable against one.", "The hull is built from a list of measured and predicted phases of these elements, in the same method. Most of those were relaxed by a learned potential and then loosely by DFT, which in a few left the potential's cell as it was.", "In our tests the cohesive energies of 22 transition metals missed by 0.4 eV per atom on average, and a compound carries its elements' errors in proportion.", "The states at the Fermi level are averaged over about 0.1 eV.", "A label such as Pd1 counts that element's sites, in the structure's order.", "The formation energy is relative to hcp Sc (ferromagnetic in r²SCAN, unlike the real metal; the moments lower that metal by about 40 meV per Sc atom), fcc Pd (ferromagnetic in r²SCAN, unlike the real metal; the moments lower that metal by about 10 meV per Pd atom) and tetragonal In."], "caution": "Some of these results are doubtful; see the notes after them.", "structure": {"cell": {"a": 3.324, "c": 9.552}, "sites": [["Sc", "1a", 0, 0, 0], ["Pd", "1d", 0.5, 0.5, 0.5], ["Pd", "2h", 0.5, 0.5, 0.1622], ["In", "2g", 0, 0, 0.3322]], "relaxed_in": "r²SCAN", "before_relaxation": {"source": "a calculated one from the Alexandria database", "space_group": "P4/mmm", "cell": {"a": 3.356, "c": 9.61}, "sites": [["Sc", "1a", 0, 0, 0], ["Pd", "1d", 0.5, 0.5, 0.5], ["Pd", "2h", 0.5, 0.5, 0.1614], ["In", "2g", 0, 0, 0.3321]]}}, "values": {"formation_energy_eV_per_atom": -0.718, "energy_above_hull_meV_per_atom": 64, "cohesive_energy_eV_per_atom": 4.24, "band_gap_eV": 0.0, "states_at_fermi_level_per_eV_per_atom": 0.42, "unenhanced_sommerfeld_coefficient_mJ_per_K2_per_mol_of_atoms": 1.0, "density_g_per_cm3": 9.34, "volume_Å3_per_atom": 17.59, "magnetic_order": "none", "dimensions_of_bonding": 3, "is_polar": false, "nearest_neighbours_Å": {"Sc–Pd": 2.82, "Pd–In": 2.84}, "neighbours": {"Sc": "8 Pd at 2.82 Å, 2 In at 3.17 Å and 4 Sc at 3.32 Å", "Pd1": "8 In at 2.84 Å and 6 Pd (2 at 3.23 and 4 at 3.32 Å)", "Pd2": "4 Sc at 2.82 Å, 4 In at 2.86 Å and 6 Pd (1 at 3.10, 1 at 3.23 and 4 at 3.32 Å)", "In": "8 Pd (4 at 2.84 and 4 at 2.86 Å), 1 Sc at 3.17 Å and 5 In (1 at 3.20 and 4 at 3.32 Å)"}, "lowest_mixture_of_other_formulas": [{"formula": "ScPd4In3", "space_group": "I4/mmm", "share_of_atoms": 0.667, "formation_energy_eV_per_atom": -0.732, "structure_is_from": "Alexandria"}, {"formula": "ScPd2In", "space_group": "Fm-3m", "share_of_atoms": 0.333, "formation_energy_eV_per_atom": -0.882, "structure_is_from": "the Materials Project"}], "energy_above_that_mixture_meV_per_atom": 64}, "notes_on_the_results": {"notes": ["Another structure of this formula, one from Alexandria in space group P-3m1, lies 60 meV per atom below the crystal. That structure has a formation energy of −0.778 eV per atom and 17.4 Å³ per atom, and is listed with 12 atoms in its primitive cell. On its own mesh of k-points, that structure's gap is zero in r²SCAN.", "No lower state came from starting with parallel or opposed spins."]}, "run_times": {"relaxation_and_ground_state": ["The learned potential PET-MAD, first guess at the structure, which DFT may not use (6 atoms): 13 s on 4 vCPUs (AMD EPYC).", "r²SCAN single point, 10 runs: from 4 s (6 atoms, 288 k-points, light settings) to 25 s (12 atoms, 144 k-points, spin-polarised, light settings) on 4 vCPUs, summing to 1.9 min.", "r²SCAN relaxation (6 atoms, 384 k-points, 5 steps): 15 s on 4 vCPUs (AMD EPYC).", "r²SCAN relaxation (6 atoms, 864 k-points, 5 steps): 9 s on 16 vCPUs (AMD EPYC).", "r²SCAN single point with band energies (6 atoms, 392 k-points, bands at 205 k-points): 22 s on 4 vCPUs (Intel Xeon).", "Together these used 13 vCPU-minutes."]}}